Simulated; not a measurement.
{"material": "RhIn on GaP(001)", "family": "metallic compounds on III–V and II–VI semiconductors", "design": {"semiconductor": "GaP", "face": "(001)", "contact": "RhIn"}, "name": "RhIn on GaP(001)", "semiconductor": "GaP", "semiconductor_face": "(001)", "contact": "RhIn", "contact_structure": "relaxed from COD 1539275", "contact_space_group": "Pm-3m", "spin": "none, so any magnetic order is left out", "terminating_element": null, "segregated_element": null, "method": "Periodic cells of alternating semiconductor and contact, each with two interfaces and its own orientation of the contact, which takes the strain. The learned potential PET-MAD chose each cell's endings and arrangement. Our DFT code then relaxed all but the semiconductor's middle in r²SCAN (PAW, 480 eV). A barrier joins r²SCAN's Fermi level to the bulk's HSE06 band edges through the electrostatic potential in that middle, with spin–orbit coupling in the valence edge. It and the interface energy are means of the cell's two interfaces. The interface energy is against the bulk semiconductor and the strained contact, whose strain energy is the learned potential's, at the chemical potentials given, which are in the middle of any range that is left free, and against the pure element for any added atoms. That with no reservoir has each cell at the potentials that favour it least, of those that the two crystals allow. A relaxation has settled once its forces are under 0.12 eV/Å and the next step promises under 0.03 eV, or once they are under 0.35 eV/Å and two steps have gained under 0.03 eV.", "check_against_measurements": {"summary": "This method failed its comparison with measurements on such contacts. Against 47 published barriers of cleanly laid contacts on III–V crystals, nearly all pure metals and two on an antimony-covered face, it was 0.30 eV off (root mean square), and 0.19 eV too low on average. The difference between two contacts on one crystal was 0.22 eV off, which is worse than the 0.17 eV of predicting none, though the difference between two semiconductors under one metal did beat that. These compounds, the ordered alloys and interface energies are unchecked. So these values are this method's, and aren't known to be a real contact's.", "properties": {}}, "notes": ["every interface is clean and at 0 K; the search lets the outer 3 to 4 Å of each crystal mix, which for a reactive metal can take up most or all of the contact, as that may be only 11 Å thick", "the search is short and can miss the lowest arrangement, and the barriers have no image lowering or band bending", "the k-mesh is shifted to leave out the zone's centre, so states at a band's very edge aren't sampled; a negative barrier means that the Fermi level lies in the band, and its size is rough", "VASP supplied the band edges' small steps from the k-mesh to the true extrema, and the spin–orbit shift"], "electron_barrier_eV": 1.32, "hole_barrier_eV": 0.91, "hse06_band_gap_eV": 2.23, "interface_energy_J_per_m2": 0.88, "interface_energy_with_no_reservoir_J_per_m2": 1.2, "values_are": "means over the cells", "cells_without_a_result": 0, "barrier_standard_error_eV": 0.07, "barrier_standard_error_is": "from the 0.14 eV by which such a contact's cells usually scatter", "chemical_potentials_against_the_elements_eV": {"Ga": -0.53, "P": -0.53, "Rh": -0.52, "In": -0.52}, "cells": [{"contact_face": "(111)", "contact_strains_percent": [2.1, -1.8], "area_angstrom2": 89.1, "formula": "Ga53In30P52Rh35", "electron_barrier_eV": 1.44, "hole_barrier_eV": 0.79, "interface_energy_J_per_m2": 0.72, "rough_electron_barriers_at_the_semiconductors_upper_and_lower_faces_from_the_field_in_its_middle_eV": [1.53, 1.36], "k_mesh": [4, 2, 1], "largest_force_eV_per_angstrom": 0.062, "relaxation_settled": true, "thickest_mixed_layer_angstrom": 0.0, "contact_atoms": 65, "contact_atoms_over_3.6_angstrom_from_the_semiconductors": 36, "structure_from_the_learned_potential": {"lattice_angstrom": [[-7.707, 0.0, 0.0], [-3.854, -11.561, 0.0], [-0.796, 0.757, 35.777]], "species": ["In", "In", "In", "In", "In", "Rh", "Rh", "Rh", "Rh", "Rh", "In", "In", "In", "In", "In", "Rh", "Rh", "Rh", "Rh", "Rh", "Ga", "Ga", "Ga", "Ga", "Ga", "P", "P", "P", "P", "P", "P", "Ga", "Ga", "Ga", "Ga", "Ga", "Ga", "P", "P", "P", "P", "P", "P", "Ga", "Ga", "Ga", "Ga", "Ga", "Ga", "P", "P", "P", "P", "P", "P", "Ga", "Ga", "Ga", "Ga", "Ga", "Ga", "P", "P", "P", "P", "P", "P", "Ga", "Ga", "Ga", "Ga", "Ga", "Ga", "P", "P", "P", "P", "P", "P", "Ga", "Ga", "Ga", "Ga", "Ga", "Ga", "P", "P", "P", "P", "P", "P", "Ga", "Ga", "Ga", "Ga", "Ga", "Ga", "P", "P", "P", "P", "P", "P", "Ga", "Ga", "Ga", "Ga", "Ga", "Ga", "P", "P", "P", "P", "P", "P", "Ga", "Ga", "Ga", "Ga", "Ga", "Ga", "P", "P", "P", "P", "Rh", "Rh", "Rh", "Rh", "Rh", "In", "In", "In", "In", "In", "Rh", "Rh", "Rh", "Rh", "Rh", "In", "In", "In", "In", "In", "Rh", "Rh", "Rh", "Rh", "Rh", "In", "In", "In", "In", "In", "Rh", "Rh", "Rh", "Rh", "Rh", "In", "In", "In", "In", "In", "Rh", "Rh", "Rh", "Rh", "Rh"], "cartesian_positions_angstrom": [[-3.426, -2.302, -15.175], [-7.285, -9.254, -15.187], [-3.429, -6.947, -15.133], [-7.278, -4.617, -15.12], [-11.116, -11.559, -15.13], [-4.689, -9.275, -14.269], [-0.832, -2.286, -14.265], [-8.546, -6.962, -14.207], [-4.684, -4.603, -14.178], [-8.546, -11.559, -14.089], [-5.969, -2.243, -13.276], [-9.826, -9.317, -13.277], [-2.107, -4.744, -13.21], [-5.968, -6.818, -13.22], [-5.926, -11.558, -13.2], [-3.256, -2.396, -12.468], [-7.117, -9.155, -12.472], [-3.307, -7.074, -12.335], [-7.158, -4.48, -12.327], [-11.025, -11.563, -12.109], [-0.884, -2.543, -11.77], [-4.742, -9.008, -11.77], [-8.584, -7.288, -11.611], [-4.726, -4.257, -11.589], [-4.644, -0.004, -11.528], [-3.836, -5.995, -10.324], [-7.691, -5.57, -10.322], [-7.706, -9.672, -10.288], [-3.853, -1.898, -10.281], [-7.677, -1.176, -10.072], [-3.825, -10.386, -10.078], [-5.792, -5.945, -8.966], [-1.94, -5.622, -8.965], [-9.602, -9.625, -8.865], [-5.747, -1.939, -8.859], [-5.867, -9.794, -8.812], [-2.01, -1.773, -8.81], [-9.641, -7.636, -7.579], [-5.788, -3.93, -7.578], [-5.78, -7.795, -7.527], [-1.926, -3.772, -7.525], [-9.555, -11.561, -7.461], [-5.804, -11.564, -7.328], [-7.723, -7.719, -6.163], [-7.693, -3.853, -6.158], [-3.839, -7.707, -6.159], [-3.87, -3.841, -6.163], [-3.867, 0.001, -6.042], [-7.647, 0.001, -6.109], [-7.708, -5.781, -4.769], [-7.708, -1.927, -4.769], [-3.854, -5.781, -4.769], [-3.854, -1.927, -4.769], [-7.708, -9.634, -4.769], [-3.854, -9.634, -4.769], [-5.781, -9.634, -3.406], [-5.781, -5.781, -3.406], [-9.634, -9.634, -3.406], [-1.927, -5.781, -3.406], [-1.927, -1.927, -3.406], [-5.781, -1.927, -3.406], [-5.781, -7.708, -2.044], [-5.781, -3.854, -2.044], [-9.634, -7.708, -2.044], [-1.927, -3.854, -2.044], [-1.927, 0.0, -2.044], [-5.781, 0.0, -2.044], [-3.854, -11.561, -0.681], [-3.854, -7.708, -0.681], [-7.708, -11.561, -0.681], [-7.708, -7.708, -0.681], [-7.708, -3.854, -0.681], [-3.854, -3.854, -0.681], [-3.854, -9.634, 0.681], [-3.854, -5.781, 0.681], [-7.708, -9.634, 0.681], [-7.708, -5.781, 0.681], [-7.708, -1.927, 0.681], [-3.854, -1.927, 0.681], [-5.781, -1.927, 2.044], [-9.634, -9.634, 2.044], [-1.927, -1.927, 2.044], [-5.781, -9.634, 2.044], [-5.781, -5.781, 2.044], [-9.634, -5.781, 2.044], [-5.781, 0.0, 3.406], [-9.634, -7.708, 3.406], [-1.927, 0.0, 3.406], [-5.781, -7.708, 3.406], [-5.781, -3.854, 3.406], [-1.927, -3.854, 3.406], [-3.854, -3.854, 4.769], [-7.708, -11.561, 4.769], [-7.708, -3.854, 4.769], [-3.854, -11.561, 4.769], [-3.854, -7.708, 4.769], [-7.708, -7.708, 4.769], [-3.874, -1.928, 6.116], [-7.692, -9.633, 6.15], [-7.709, -1.94, 6.123], [-3.838, -9.638, 6.15], [-3.875, -5.78, 6.116], [-7.709, -5.769, 6.123], [-1.943, -5.712, 7.454], [-1.943, -1.995, 7.456], [-5.79, -1.889, 7.502], [-5.79, -5.82, 7.504], [-5.76, -9.695, 7.532], [-9.614, -9.575, 7.531], [-5.76, -3.855, 8.827], [-9.613, -7.569, 8.834], [-1.906, -0.14, 8.837], [-9.603, -11.505, 8.887], [-5.749, -7.767, 8.889], [-2.129, -3.855, 8.923], [-7.77, -3.854, 9.963], [-3.825, -0.407, 10.237], [-3.822, -7.299, 10.235], [-7.699, -7.58, 10.242], [-7.697, -0.122, 10.245], [-4.068, -3.854, 10.628], [-6.821, -5.776, 11.632], [-6.822, -1.931, 11.636], [-10.649, -8.926, 11.776], [-6.795, -10.347, 11.777], [-4.536, -5.884, 12.142], [-4.536, -1.824, 12.145], [-7.951, -3.854, 12.375], [-8.346, -8.709, 12.356], [-4.492, -10.56, 12.36], [-9.628, -6.073, 12.953], [-1.921, -1.647, 12.956], [-5.622, -8.27, 13.16], [-9.479, -10.999, 13.168], [-5.544, -3.857, 13.48], [-7.058, -6.197, 13.908], [-7.055, -1.521, 13.914], [-6.925, -10.895, 14.019], [-3.071, -8.386, 14.021], [-2.993, -3.862, 14.212], [-4.325, -6.148, 15.073], [-4.324, -1.572, 15.07], [-8.187, -8.506, 15.061], [-4.334, -10.779, 15.066], [-8.159, -3.864, 15.125], [-9.428, -10.83, 16.006], [-5.58, -8.456, 15.994], [-9.437, -6.194, 15.98], [-5.565, -3.863, 16.166], [-1.731, -1.533, 15.975], [-2.998, -8.494, 16.894], [-6.859, -6.178, 16.901], [-2.974, -3.867, 16.952], [-6.858, -1.547, 16.89], [-6.85, -10.797, 16.908], [-4.267, -1.546, 17.862], [-4.259, -10.801, 17.834], [-8.121, -8.491, 17.83], [-4.267, -6.178, 17.87], [-8.106, -3.866, 17.884], [-9.382, -10.803, 18.796], [-5.538, -8.487, 18.75], [-9.388, -6.185, 18.77], [-5.524, -3.863, 18.85], [-1.682, -1.55, 18.746], [-2.93, -3.879, 19.713], [-6.814, -1.536, 19.666], [-6.789, -10.797, 19.7], [-2.958, -8.506, 19.656], [-6.805, -6.171, 19.696]]}, "structure_relaxed_in_r2scan": {"lattice_angstrom": [[-7.707, 0.0, 0.0], [-3.854, -11.561, 0.0], [-0.754, 0.759, 35.781]], "species": ["In", "In", "In", "In", "In", "Rh", "Rh", "Rh", "Rh", "Rh", "In", "In", "In", "In", "In", "Rh", "Rh", "Rh", "Rh", "Rh", "Ga", "Ga", "Ga", "Ga", "Ga", "P", "P", "P", "P", "P", "P", "Ga", "Ga", "Ga", "Ga", "Ga", "Ga", "P", "P", "P", "P", "P", "P", "Ga", "Ga", "Ga", "Ga", "Ga", "Ga", "P", "P", "P", "P", "P", "P", "Ga", "Ga", "Ga", "Ga", "Ga", "Ga", "P", "P", "P", "P", "P", "P", "Ga", "Ga", "Ga", "Ga", "Ga", "Ga", "P", "P", "P", "P", "P", "P", "Ga", "Ga", "Ga", "Ga", "Ga", "Ga", "P", "P", "P", "P", "P", "P", "Ga", "Ga", "Ga", "Ga", "Ga", "Ga", "P", "P", "P", "P", "P", "P", "Ga", "Ga", "Ga", "Ga", "Ga", "Ga", "P", "P", "P", "P", "P", "P", "Ga", "Ga", "Ga", "Ga", "Ga", "Ga", "P", "P", "P", "P", "Rh", "Rh", "Rh", "Rh", "Rh", "In", "In", "In", "In", "In", "Rh", "Rh", "Rh", "Rh", "Rh", "In", "In", "In", "In", "In", "Rh", "Rh", "Rh", "Rh", "Rh", "In", "In", "In", "In", "In", "Rh", "Rh", "Rh", "Rh", "Rh", "In", "In", "In", "In", "In", "Rh", "Rh", "Rh", "Rh", "Rh"], "cartesian_positions_angstrom": [[-3.442, -2.296, -15.18], [-7.302, -9.253, -15.193], [-3.454, -6.932, -15.145], [-7.301, -4.623, -15.125], [-11.128, -11.551, -15.114], [-4.706, -9.251, -14.319], [-0.842, -2.285, -14.308], [-8.575, -6.974, -14.226], [-4.713, -4.587, -14.192], [-8.565, -11.558, -14.101], [-5.974, -2.232, -13.288], [-9.837, -9.324, -13.294], [-2.114, -4.732, -13.222], [-5.978, -6.824, -13.233], [-5.917, -11.551, -13.235], [-3.24, -2.392, -12.495], [-7.107, -9.155, -12.495], [-3.32, -7.085, -12.39], [-7.163, -4.468, -12.373], [-11.001, -11.562, -12.073], [-0.855, -2.511, -11.802], [-4.716, -9.039, -11.807], [-8.575, -7.299, -11.627], [-4.718, -4.237, -11.598], [-4.612, -0.008, -11.526], [-3.85, -5.986, -10.338], [-7.705, -5.577, -10.333], [-7.686, -9.678, -10.283], [-3.837, -1.903, -10.276], [-7.672, -1.196, -10.058], [-3.817, -10.36, -10.064], [-5.8, -5.94, -8.966], [-1.946, -5.626, -8.965], [-9.586, -9.621, -8.858], [-5.738, -1.941, -8.853], [-5.849, -9.786, -8.798], [-1.995, -1.78, -8.796], [-9.642, -7.632, -7.579], [-5.79, -3.933, -7.578], [-5.782, -7.786, -7.522], [-1.928, -3.779, -7.521], [-9.553, -11.56, -7.465], [-5.808, -11.563, -7.32], [-7.727, -7.717, -6.161], [-7.695, -3.857, -6.157], [-3.841, -7.706, -6.158], [-3.874, -3.844, -6.161], [-3.872, 0.0, -6.041], [-7.649, -0.0, -6.109], [-7.708, -5.781, -4.769], [-7.708, -1.927, -4.769], [-3.854, -5.781, -4.769], [-3.854, -1.927, -4.769], [-7.708, -9.634, -4.769], [-3.854, -9.634, -4.769], [-5.781, -9.634, -3.406], [-5.781, -5.781, -3.406], [-9.634, -9.634, -3.406], [-1.927, -5.781, -3.406], [-1.927, -1.927, -3.406], [-5.781, -1.927, -3.406], [-5.781, -7.708, -2.044], [-5.781, -3.854, -2.044], [-9.634, -7.708, -2.044], [-1.927, -3.854, -2.044], [-1.927, 0.0, -2.044], [-5.781, 0.0, -2.044], [-3.854, -11.561, -0.681], [-3.854, -7.708, -0.681], [-7.708, -11.561, -0.681], [-7.708, -7.708, -0.681], [-7.708, -3.854, -0.681], [-3.854, -3.854, -0.681], [-3.854, -9.634, 0.681], [-3.854, -5.781, 0.681], [-7.708, -9.634, 0.681], [-7.708, -5.781, 0.681], [-7.708, -1.927, 0.681], [-3.854, -1.927, 0.681], [-5.781, -1.927, 2.044], [-9.634, -9.634, 2.044], [-1.927, -1.927, 2.044], [-5.781, -9.634, 2.044], [-5.781, -5.781, 2.044], [-9.634, -5.781, 2.044], [-5.781, 0.0, 3.406], [-9.634, -7.708, 3.406], [-1.927, 0.0, 3.406], [-5.781, -7.708, 3.406], [-5.781, -3.854, 3.406], [-1.927, -3.854, 3.406], [-3.854, -3.854, 4.769], [-7.708, -11.561, 4.769], [-7.708, -3.854, 4.769], [-3.854, -11.561, 4.769], [-3.854, -7.708, 4.769], [-7.708, -7.708, 4.769], [-3.877, -1.927, 6.122], [-7.692, -9.633, 6.153], [-7.712, -1.942, 6.126], [-3.838, -9.637, 6.154], [-3.876, -5.781, 6.121], [-7.712, -5.766, 6.125], [-1.945, -5.712, 7.458], [-1.946, -1.998, 7.458], [-5.796, -1.884, 7.506], [-5.797, -5.827, 7.504], [-5.762, -9.702, 7.531], [-9.614, -9.571, 7.532], [-5.78, -3.858, 8.83], [-9.613, -7.569, 8.84], [-1.906, -0.142, 8.842], [-9.601, -11.497, 8.897], [-5.744, -7.776, 8.895], [-2.148, -3.856, 8.935], [-7.795, -3.853, 9.983], [-3.823, -0.4, 10.251], [-3.821, -7.312, 10.252], [-7.694, -7.6, 10.242], [-7.697, -0.109, 10.248], [-4.077, -3.855, 10.587], [-6.839, -5.796, 11.652], [-6.835, -1.922, 11.647], [-10.646, -8.978, 11.755], [-6.795, -10.306, 11.763], [-4.539, -5.869, 12.174], [-4.533, -1.847, 12.173], [-7.959, -3.862, 12.41], [-8.369, -8.709, 12.4], [-4.514, -10.565, 12.406], [-9.618, -6.084, 12.936], [-1.911, -1.635, 12.932], [-5.628, -8.262, 13.15], [-9.483, -11.013, 13.165], [-5.546, -3.857, 13.482], [-7.033, -6.177, 13.962], [-7.041, -1.536, 13.949], [-6.934, -10.907, 14.039], [-3.081, -8.37, 14.031], [-2.971, -3.861, 14.236], [-4.317, -6.14, 15.071], [-4.321, -1.58, 15.064], [-8.184, -8.513, 15.068], [-4.325, -10.769, 15.076], [-8.144, -3.857, 15.142], [-9.42, -10.859, 16.007], [-5.579, -8.433, 15.976], [-9.435, -6.201, 15.967], [-5.552, -3.863, 16.163], [-1.734, -1.522, 15.961], [-2.997, -8.5, 16.884], [-6.85, -6.169, 16.907], [-2.965, -3.865, 16.958], [-6.85, -1.55, 16.896], [-6.841, -10.784, 16.902], [-4.247, -1.535, 17.865], [-4.249, -10.81, 17.842], [-8.117, -8.473, 17.827], [-4.25, -6.183, 17.87], [-8.107, -3.854, 17.89], [-9.366, -10.796, 18.796], [-5.524, -8.485, 18.732], [-9.379, -6.179, 18.766], [-5.51, -3.856, 18.842], [-1.67, -1.546, 18.74], [-2.915, -3.884, 19.713], [-6.799, -1.528, 19.671], [-6.764, -10.793, 19.703], [-2.94, -8.5, 19.652], [-6.795, -6.156, 19.687]]}}, {"contact_face": "(100)", "contact_strains_percent": [-4.9, -4.9], "area_angstrom2": 74.3, "formula": "Ga42In32P44Rh41", "electron_barrier_eV": 1.2, "hole_barrier_eV": 1.03, "interface_energy_J_per_m2": 0.81, "rough_electron_barriers_at_the_semiconductors_upper_and_lower_faces_from_the_field_in_its_middle_eV": [1.33, 1.08], "k_mesh": [4, 4, 1], "largest_force_eV_per_angstrom": 0.095, "relaxation_settled": true, "thickest_mixed_layer_angstrom": 0.6, "contact_atoms": 73, "contact_atoms_over_3.6_angstrom_from_the_semiconductors": 43, "structure_from_the_learned_potential": {"lattice_angstrom": [[3.854, 7.707, 0.0], [-7.707, 3.854, 0.0], [1.453, -2.824, 38.8]], "species": ["In", "In", "In", "In", "In", "In", "In", "In", "Rh", "Rh", "Rh", "Rh", "Rh", "P", "Rh", "Rh", "P", "P", "Rh", "Rh", "P", "P", "P", "Ga", "Ga", "Ga", "Ga", "Ga", "P", "P", "P", "P", "P", "Ga", "Ga", "Ga", "Ga", "Ga", "P", "P", "P", "P", "P", "Ga", "Ga", "Ga", "Ga", "Ga", "P", "P", "P", "P", "P", "Ga", "Ga", "Ga", "Ga", "Ga", "P", "P", "P", "P", "P", "Ga", "Ga", "Ga", "Ga", "Ga", "P", "P", "P", "P", "P", "Ga", "Ga", "Ga", "Ga", "Ga", "P", "P", "P", "P", "P", "Ga", "Ga", "Ga", "Ga", "Ga", "P", "P", "P", "P", "P", "Ga", "Ga", "Ga", "Ga", "Ga", "Ga", "Ga", "P", "P", "P", "Rh", "Rh", "Rh", "Rh", "Rh", "Rh", "Rh", "Rh", "In", "In", "In", "In", "In", "In", "In", "In", "Rh", "Rh", "Rh", "Rh", "Rh", "Rh", "Rh", "Rh", "In", "In", "In", "In", "In", "In", "In", "In", "Rh", "Rh", "Rh", "Rh", "Rh", "Rh", "Rh", "Rh", "In", "In", "In", "In", "In", "In", "In", "In", "Rh", "Rh", "Rh", "Rh", "Rh", "Rh", "Rh", "Rh"], "cartesian_positions_angstrom": [[-4.296, 6.99, -14.069], [-1.442, 7.874, -14.004], [-3.292, 4.065, -13.968], [0.475, 2.167, -13.879], [-0.489, 4.984, -13.876], [2.409, 5.962, -13.748], [-6.238, 3.073, -13.704], [-2.396, 1.207, -13.653], [-5.064, 5.257, -12.241], [0.313, 6.82, -12.061], [1.368, 3.885, -11.812], [-3.585, 8.48, -11.859], [-1.364, 3.382, -11.6], [-1.437, 8.139, -11.311], [-2.28, 5.961, -11.128], [-1.154, 0.629, -11.214], [-3.55, 3.988, -11.185], [0.698, 1.792, -10.85], [-3.713, 1.855, -10.755], [-6.349, 3.195, -10.897], [-4.439, 6.745, -10.575], [-4.604, 10.092, -10.637], [-0.105, 5.155, -10.556], [-2.022, 1.793, -9.05], [-1.513, 9.648, -8.91], [-5.824, 5.863, -8.795], [1.695, 5.726, -8.827], [-1.828, 5.741, -8.763], [-5.739, 3.855, -7.537], [-1.908, 3.751, -7.551], [-1.906, 7.74, -7.527], [1.896, 7.689, -7.502], [1.88, 3.873, -7.417], [0.001, 7.716, -6.109], [-3.822, 3.85, -6.134], [-3.842, 7.718, -6.126], [0.004, -0.012, -6.156], [-0.047, 3.852, -6.096], [-3.854, 1.927, -4.769], [-3.854, 5.781, -4.769], [-3.854, 9.634, -4.769], [0.0, 1.927, -4.769], [0.0, 5.781, -4.769], [1.927, 5.781, -3.406], [-1.927, 1.927, -3.406], [-1.927, 5.781, -3.406], [-1.927, 9.634, -3.406], [-5.781, 5.781, -3.406], [1.927, 7.708, -2.044], [-1.927, 3.854, -2.044], [-1.927, 7.708, -2.044], [-5.781, 3.854, -2.044], [1.927, 3.854, -2.044], [-3.854, 7.708, -0.681], [0.0, 0.0, -0.681], [0.0, 3.854, -0.681], [0.0, 7.708, -0.681], [-3.854, 3.854, -0.681], [-3.854, 9.634, 0.681], [0.0, 1.927, 0.681], [0.0, 5.781, 0.681], [0.0, 9.634, 0.681], [-3.854, 5.781, 0.681], [-1.927, 5.781, 2.044], [-1.927, 9.634, 2.044], [-5.781, 5.781, 2.044], [1.927, 5.781, 2.044], [-1.927, 1.927, 2.044], [-1.927, 7.708, 3.406], [-5.781, 3.854, 3.406], [1.927, 3.854, 3.406], [1.927, 7.708, 3.406], [-1.927, 3.854, 3.406], [0.0, 3.854, 4.769], [0.0, 7.708, 4.769], [-3.854, 3.854, 4.769], [-3.854, 7.708, 4.769], [-3.854, 11.561, 4.769], [-0.018, 5.786, 6.148], [-0.063, 9.627, 6.103], [-3.802, 5.764, 6.142], [-3.842, 9.647, 6.133], [0.013, 1.929, 6.144], [-1.983, 1.946, 7.408], [1.924, 5.808, 7.473], [-5.726, 5.761, 7.488], [-1.944, 9.532, 7.551], [-1.9, 5.792, 7.587], [-5.527, 7.718, 8.764], [1.615, 7.85, 8.827], [-5.775, 3.747, 8.87], [-1.991, 3.818, 8.86], [-1.966, 7.67, 9.036], [3.666, 7.448, 9.74], [0.144, 3.699, 9.746], [-3.849, 7.334, 10.574], [-2.846, 4.142, 11.111], [-2.103, 1.139, 11.141], [-0.96, 7.984, 11.17], [-5.496, 3.377, 11.244], [0.979, 2.188, 11.466], [-4.694, 9.818, 11.485], [-0.03, 5.147, 11.564], [-4.595, 5.583, 12.147], [-0.031, 0.31, 12.372], [-3.806, 2.157, 12.528], [1.043, 6.891, 12.564], [-2.853, 9.016, 12.564], [-1.814, 6.041, 12.59], [-0.892, 3.128, 12.585], [1.85, 4.21, 12.637], [-2.888, 4.146, 14.413], [-3.816, 7.042, 14.428], [-5.755, 3.175, 14.441], [-0.922, 7.977, 14.46], [-1.886, 1.236, 14.456], [1.017, 2.195, 14.503], [2.92, 6.064, 14.55], [0.013, 5.077, 14.578], [0.042, 0.286, 16.203], [-2.851, 8.939, 16.203], [-3.818, 2.211, 16.155], [0.993, 7.041, 16.225], [1.975, 4.11, 16.233], [-4.779, 5.088, 16.186], [-1.922, 6.056, 16.203], [-0.949, 3.146, 16.229], [0.991, 2.197, 17.982], [-5.741, 3.164, 17.948], [-2.864, 4.124, 17.959], [-1.903, 1.243, 17.976], [2.927, 6.061, 17.963], [-3.818, 7.013, 17.968], [-0.932, 7.991, 17.959], [0.022, 5.092, 17.962], [0.035, 0.256, 19.712], [-2.858, 8.949, 19.695], [-3.833, 2.202, 19.717], [0.995, 7.011, 19.705], [1.964, 4.139, 19.689], [-4.782, 5.082, 19.703], [-1.894, 6.059, 19.709], [-0.938, 3.171, 19.724], [1.008, 2.205, 21.414], [-5.758, 3.141, 21.459], [-2.87, 4.136, 21.442], [-1.91, 1.216, 21.425], [2.926, 6.037, 21.479], [-3.819, 7.043, 21.443], [-0.94, 7.99, 21.457], [0.047, 5.109, 21.444], [0.03, 0.245, 23.199], [-2.874, 8.928, 23.329], [-3.854, 2.161, 23.23], [1.001, 7.015, 23.248], [2.006, 4.122, 23.258], [-4.812, 5.116, 23.128], [-1.902, 6.133, 23.223], [-0.907, 3.142, 23.084]]}, "structure_relaxed_in_r2scan": {"lattice_angstrom": [[3.854, 7.707, 0.0], [-7.707, 3.854, 0.0], [1.421, -2.851, 38.788]], "species": ["In", "In", "In", "In", "In", "In", "In", "In", "Rh", "Rh", "Rh", "Rh", "Rh", "P", "Rh", "Rh", "P", "P", "Rh", "Rh", "P", "P", "P", "Ga", "Ga", "Ga", "Ga", "Ga", "P", "P", "P", "P", "P", "Ga", "Ga", "Ga", "Ga", "Ga", "P", "P", "P", "P", "P", "Ga", "Ga", "Ga", "Ga", "Ga", "P", "P", "P", "P", "P", "Ga", "Ga", "Ga", "Ga", "Ga", "P", "P", "P", "P", "P", "Ga", "Ga", "Ga", "Ga", "Ga", "P", "P", "P", "P", "P", "Ga", "Ga", "Ga", "Ga", "Ga", "P", "P", "P", "P", "P", "Ga", "Ga", "Ga", "Ga", "Ga", "P", "P", "P", "P", "P", "Ga", "Ga", "Ga", "Ga", "Ga", "Ga", "Ga", "P", "P", "P", "Rh", "Rh", "Rh", "Rh", "Rh", "Rh", "Rh", "Rh", "In", "In", "In", "In", "In", "In", "In", "In", "Rh", "Rh", "Rh", "Rh", "Rh", "Rh", "Rh", "Rh", "In", "In", "In", "In", "In", "In", "In", "In", "Rh", "Rh", "Rh", "Rh", "Rh", "Rh", "Rh", "Rh", "In", "In", "In", "In", "In", "In", "In", "In", "Rh", "Rh", "Rh", "Rh", "Rh", "Rh", "Rh", "Rh"], "cartesian_positions_angstrom": [[-4.272, 7.01, -14.028], [-1.393, 7.905, -14.013], [-3.286, 4.084, -14.01], [0.497, 2.179, -13.858], [-0.456, 4.995, -13.848], [2.442, 5.969, -13.752], [-6.217, 3.105, -13.776], [-2.369, 1.203, -13.69], [-5.049, 5.25, -12.232], [0.397, 6.759, -12.017], [1.41, 3.867, -11.78], [-3.566, 8.402, -11.75], [-1.312, 3.379, -11.538], [-1.375, 8.081, -11.369], [-2.263, 5.919, -11.122], [-1.146, 0.634, -11.237], [-3.515, 3.925, -11.299], [0.71, 1.763, -10.842], [-3.703, 1.828, -10.783], [-6.392, 3.175, -10.983], [-4.425, 6.701, -10.555], [-4.668, 10.077, -10.683], [-0.087, 5.105, -10.53], [-2.028, 1.771, -9.053], [-1.579, 9.69, -8.99], [-5.842, 5.869, -8.787], [1.693, 5.729, -8.822], [-1.818, 5.746, -8.746], [-5.742, 3.861, -7.532], [-1.908, 3.735, -7.548], [-1.921, 7.768, -7.545], [1.891, 7.686, -7.492], [1.878, 3.881, -7.405], [-0.016, 7.721, -6.12], [-3.826, 3.848, -6.14], [-3.84, 7.717, -6.13], [0.006, -0.015, -6.158], [-0.052, 3.85, -6.096], [-3.854, 1.927, -4.769], [-3.854, 5.781, -4.769], [-3.854, 9.634, -4.769], [0.0, 1.927, -4.769], [0.0, 5.781, -4.769], [1.927, 5.781, -3.406], [-1.927, 1.927, -3.406], [-1.927, 5.781, -3.406], [-1.927, 9.634, -3.406], [-5.781, 5.781, -3.406], [1.927, 7.708, -2.044], [-1.927, 3.854, -2.044], [-1.927, 7.708, -2.044], [-5.781, 3.854, -2.044], [1.927, 3.854, -2.044], [-3.854, 7.708, -0.681], [0.0, 0.0, -0.681], [0.0, 3.854, -0.681], [0.0, 7.708, -0.681], [-3.854, 3.854, -0.681], [-3.854, 9.634, 0.681], [0.0, 1.927, 0.681], [0.0, 5.781, 0.681], [0.0, 9.634, 0.681], [-3.854, 5.781, 0.681], [-1.927, 5.781, 2.044], [-1.927, 9.634, 2.044], [-5.781, 5.781, 2.044], [1.927, 5.781, 2.044], [-1.927, 1.927, 2.044], [-1.927, 7.708, 3.406], [-5.781, 3.854, 3.406], [1.927, 3.854, 3.406], [1.927, 7.708, 3.406], [-1.927, 3.854, 3.406], [0.0, 3.854, 4.769], [0.0, 7.708, 4.769], [-3.854, 3.854, 4.769], [-3.854, 7.708, 4.769], [-3.854, 11.561, 4.769], [-0.019, 5.784, 6.135], [-0.046, 9.633, 6.105], [-3.8, 5.766, 6.149], [-3.83, 9.649, 6.127], [0.012, 1.929, 6.141], [-1.974, 1.945, 7.428], [1.927, 5.838, 7.445], [-5.732, 5.74, 7.49], [-1.931, 9.551, 7.552], [-1.889, 5.784, 7.592], [-5.55, 7.737, 8.71], [1.626, 7.827, 8.816], [-5.764, 3.751, 8.901], [-1.969, 3.812, 8.886], [-1.923, 7.684, 9.028], [3.675, 7.503, 9.777], [0.167, 3.696, 9.779], [-3.867, 7.434, 10.433], [-2.85, 4.139, 11.14], [-2.154, 1.18, 11.145], [-0.983, 7.977, 11.204], [-5.493, 3.504, 11.339], [1.024, 2.166, 11.505], [-4.713, 9.821, 11.499], [-0.022, 5.119, 11.604], [-4.479, 5.728, 12.039], [-0.133, 0.335, 12.359], [-3.859, 2.133, 12.573], [1.026, 6.91, 12.57], [-2.908, 8.916, 12.585], [-1.765, 6.035, 12.661], [-0.935, 3.169, 12.636], [1.844, 4.244, 12.699], [-2.905, 4.13, 14.415], [-3.829, 7.006, 14.426], [-5.777, 3.14, 14.445], [-0.926, 7.961, 14.481], [-1.906, 1.211, 14.462], [0.996, 2.165, 14.478], [2.911, 6.069, 14.546], [0.01, 5.076, 14.601], [0.034, 0.271, 16.209], [-2.867, 8.919, 16.202], [-3.828, 2.198, 16.143], [0.988, 7.024, 16.257], [1.962, 4.09, 16.212], [-4.795, 5.073, 16.181], [-1.933, 6.044, 16.208], [-0.956, 3.13, 16.224], [0.984, 2.185, 17.974], [-5.744, 3.141, 17.952], [-2.875, 4.104, 17.959], [-1.916, 1.234, 17.978], [2.92, 6.043, 17.968], [-3.831, 7.001, 17.968], [-0.939, 7.988, 17.964], [0.017, 5.077, 17.972], [0.027, 0.25, 19.698], [-2.862, 8.935, 19.705], [-3.839, 2.19, 19.739], [0.985, 7.006, 19.714], [1.958, 4.123, 19.692], [-4.79, 5.072, 19.675], [-1.905, 6.051, 19.692], [-0.946, 3.158, 19.718], [1.007, 2.188, 21.4], [-5.764, 3.144, 21.44], [-2.876, 4.136, 21.425], [-1.905, 1.213, 21.412], [2.925, 6.026, 21.454], [-3.827, 7.017, 21.43], [-0.954, 7.976, 21.448], [0.034, 5.093, 21.422], [0.039, 0.243, 23.199], [-2.889, 8.931, 23.288], [-3.862, 2.182, 23.197], [1.004, 7.004, 23.186], [1.994, 4.103, 23.225], [-4.817, 5.105, 23.141], [-1.916, 6.104, 23.22], [-0.908, 3.14, 23.084]]}}, {"contact_face": "(110)", "contact_strains_percent": [4.2, -1.8], "area_angstrom2": 89.1, "formula": "Ga54In37P57Rh33", "electron_barrier_eV": 1.41, "hole_barrier_eV": 0.83, "interface_energy_J_per_m2": 0.98, "k_mesh": [6, 2, 1], "largest_force_eV_per_angstrom": 0.07, "relaxation_settled": true, "thickest_mixed_layer_angstrom": 0.6, "contact_atoms": 70, "contact_atoms_over_3.6_angstrom_from_the_semiconductors": 48, "structure_from_the_learned_potential": {"lattice_angstrom": [[3.854, 3.854, 0.0], [-11.561, 11.561, 0.0], [0.743, -1.167, 39.237]], "species": ["In", "In", "In", "In", "Rh", "Rh", "In", "In", "Rh", "Rh", "Rh", "Rh", "Rh", "Rh", "In", "In", "In", "Rh", "In", "In", "In", "P", "P", "P", "P", "P", "P", "Ga", "Ga", "Ga", "Ga", "Ga", "Ga", "P", "P", "P", "P", "P", "P", "Ga", "Ga", "Ga", "Ga", "Ga", "Ga", "P", "P", "P", "P", "P", "P", "Ga", "Ga", "Ga", "Ga", "Ga", "Ga", "P", "P", "P", "P", "P", "P", "Ga", "Ga", "Ga", "Ga", "Ga", "Ga", "P", "P", "P", "P", "P", "P", "Ga", "Ga", "Ga", "Ga", "Ga", "Ga", "P", "P", "P", "P", "P", "P", "Ga", "Ga", "Ga", "Ga", "Ga", "Ga", "P", "P", "P", "P", "P", "P", "Ga", "Ga", "Ga", "Ga", "Ga", "Ga", "P", "P", "P", "P", "P", "P", "Ga", "Ga", "Ga", "Ga", "Ga", "Ga", "P", "P", "P", "P", "P", "P", "Ga", "Ga", "Ga", "Ga", "Ga", "In", "Ga", "P", "P", "P", "Rh", "Rh", "Rh", "In", "In", "In", "Rh", "Rh", "In", "Rh", "In", "In", "Rh", "Rh", "Rh", "Rh", "Rh", "Rh", "In", "In", "In", "In", "In", "In", "In", "In", "In", "In", "In", "In", "Rh", "Rh", "Rh", "Rh", "Rh", "Rh", "In", "In", "In", "In", "In", "In", "Rh", "Rh", "Rh", "Rh", "Rh", "Rh"], "cartesian_positions_angstrom": [[0.304, 6.085, -17.088], [-0.332, 1.616, -17.09], [-5.452, 11.833, -16.991], [-6.074, 7.435, -16.994], [-1.635, 4.156, -17.099], [1.605, 3.544, -17.1], [-2.97, 6.804, -16.938], [-8.585, 12.461, -16.935], [-10.501, 10.532, -16.98], [-1.05, 8.733, -16.982], [-4.164, 9.391, -16.846], [-7.366, 9.879, -16.847], [-1.313, 6.23, -14.93], [1.304, 1.476, -14.936], [-3.26, 4.424, -14.842], [-8.306, 14.838, -14.853], [-0.008, 3.852, -14.806], [-1.932, 1.922, -14.738], [-2.491, 9.351, -14.641], [-9.068, 9.912, -14.646], [-5.778, 9.633, -14.624], [-5.826, 7.568, -13.093], [-5.73, 11.699, -13.092], [-9.628, 11.869, -13.045], [-1.937, 7.397, -13.039], [1.944, 4.659, -12.656], [-1.945, 3.032, -12.652], [-7.66, 11.713, -11.715], [-3.903, 7.559, -11.708], [-7.705, 7.709, -11.679], [-0.154, 7.592, -11.518], [-11.406, 11.677, -11.518], [-0.002, 3.848, -11.451], [-3.871, 9.574, -10.352], [-7.687, 9.698, -10.355], [-3.88, 5.711, -10.235], [-7.678, 13.557, -10.236], [-0.098, 5.742, -10.082], [0.103, 1.96, -10.078], [-5.779, 9.636, -8.952], [-9.57, 9.662, -8.916], [-1.987, 9.607, -8.914], [-1.925, 1.926, -8.815], [-2.02, 5.759, -8.772], [-9.535, 13.509, -8.77], [-5.757, 11.564, -7.555], [-5.802, 7.706, -7.555], [-1.976, 7.72, -7.483], [-9.584, 11.547, -7.483], [-1.958, 3.836, -7.444], [1.96, 3.87, -7.443], [-7.706, 7.708, -6.155], [-7.659, 11.559, -6.139], [-0.042, 7.704, -6.117], [-3.899, 7.712, -6.139], [0.045, 0.006, -6.116], [0.001, 3.854, -6.118], [-7.708, 9.634, -4.769], [-7.708, 13.488, -4.769], [-3.854, 5.781, -4.769], [-3.854, 9.634, -4.769], [0.0, 1.927, -4.769], [0.0, 5.781, -4.769], [-5.781, 5.781, -3.406], [-5.781, 9.634, -3.406], [1.927, 5.781, -3.406], [-1.927, 5.781, -3.406], [-9.634, 9.634, -3.406], [1.927, 1.927, -3.406], [-5.781, 7.708, -2.044], [-5.781, 11.561, -2.044], [-1.927, 3.854, -2.044], [-1.927, 7.708, -2.044], [-9.634, 11.561, -2.044], [1.927, 3.854, -2.044], [0.0, 7.708, -0.681], [-3.854, 7.708, -0.681], [0.0, 0.0, -0.681], [0.0, 3.854, -0.681], [-3.854, 11.561, -0.681], [-7.708, 11.561, -0.681], [-3.854, 5.781, 0.681], [-3.854, 9.634, 0.681], [0.0, 1.927, 0.681], [0.0, 5.781, 0.681], [-7.708, 9.634, 0.681], [-7.708, 13.488, 0.681], [1.927, 5.781, 2.044], [-1.927, 5.781, 2.044], [-9.634, 9.634, 2.044], [1.927, 1.927, 2.044], [-5.781, 5.781, 2.044], [-5.781, 9.634, 2.044], [-1.927, 3.854, 3.406], [-1.927, 7.708, 3.406], [-9.634, 11.561, 3.406], [1.927, 3.854, 3.406], [-5.781, 7.708, 3.406], [-5.781, 11.561, 3.406], [0.0, 0.0, 4.769], [0.0, 3.854, 4.769], [-3.854, 11.561, 4.769], [-7.708, 11.561, 4.769], [0.0, 7.708, 4.769], [-3.854, 7.708, 4.769], [0.018, 1.942, 6.097], [-0.032, 5.779, 6.175], [-7.733, 9.624, 6.085], [-7.718, 13.495, 6.076], [-3.86, 5.78, 6.158], [-3.822, 9.616, 6.189], [-9.666, 9.66, 7.423], [-5.833, 9.571, 7.447], [1.948, 1.954, 7.449], [-1.885, 1.978, 7.462], [-1.993, 5.72, 7.607], [-1.864, 9.588, 7.628], [-5.92, 11.56, 8.692], [2.028, 3.891, 8.763], [-9.635, 11.584, 8.782], [-5.845, 7.724, 8.931], [-1.674, 7.619, 8.972], [-1.902, 3.791, 8.977], [-4.056, 11.393, 10.038], [0.128, 4.21, 10.08], [-7.744, 11.553, 10.148], [0.049, 0.138, 10.159], [0.324, 6.8, 10.555], [-4.757, 8.885, 10.979], [-2.075, 7.828, 11.221], [-7.935, 9.473, 11.424], [0.325, 2.23, 11.446], [-7.645, 13.551, 11.559], [-0.299, 7.495, 12.952], [2.044, 2.408, 12.99], [-5.752, 13.311, 13.024], [1.025, 5.017, 13.116], [-2.19, 5.467, 13.109], [-5.349, 6.255, 13.169], [-6.574, 8.833, 13.199], [-3.403, 8.104, 13.216], [-4.651, 10.758, 13.282], [-0.857, 3.02, 13.271], [-11.188, 11.852, 13.404], [-7.86, 11.499, 13.408], [-0.605, 5.222, 15.461], [-3.761, 5.88, 15.48], [2.614, 4.581, 15.528], [-3.047, 10.39, 15.515], [-6.258, 11.084, 15.567], [-9.518, 11.676, 15.571], [-1.812, 7.791, 15.441], [-2.547, 3.308, 15.454], [0.71, 2.672, 15.499], [-8.183, 9.133, 15.523], [-4.993, 8.475, 15.514], [-7.594, 13.607, 15.571], [-7.889, 11.356, 17.777], [-4.664, 10.72, 17.764], [0.413, 0.43, 17.757], [-2.174, 5.563, 17.715], [1.001, 4.924, 17.725], [-5.335, 6.211, 17.741], [-5.942, 13.275, 17.787], [-6.585, 8.791, 17.771], [2.339, 2.356, 17.761], [-0.257, 7.493, 17.728], [-0.928, 2.99, 17.724], [-3.409, 8.141, 17.748], [-8.192, 9.091, 20.03], [-5.01, 8.465, 20.037], [-7.561, 13.59, 19.998], [-2.53, 3.333, 19.982], [0.714, 2.681, 19.936], [-1.85, 7.833, 20.012], [-6.289, 11.023, 19.996], [-3.08, 10.391, 19.974], [-9.488, 11.671, 19.98], [-0.605, 5.253, 19.96], [2.64, 4.607, 19.937], [-3.749, 5.898, 19.975]]}, "structure_relaxed_in_r2scan": {"lattice_angstrom": [[3.854, 3.854, 0.0], [-11.561, 11.561, 0.0], [0.753, -1.174, 39.217]], "species": ["In", "In", "In", "In", "Rh", "Rh", "In", "In", "Rh", "Rh", "Rh", "Rh", "Rh", "Rh", "In", "In", "In", "Rh", "In", "In", "In", "P", "P", "P", "P", "P", "P", "Ga", "Ga", "Ga", "Ga", "Ga", "Ga", "P", "P", "P", "P", "P", "P", "Ga", "Ga", "Ga", "Ga", "Ga", "Ga", "P", "P", "P", "P", "P", "P", "Ga", "Ga", "Ga", "Ga", "Ga", "Ga", "P", "P", "P", "P", "P", "P", "Ga", "Ga", "Ga", "Ga", "Ga", "Ga", "P", "P", "P", "P", "P", "P", "Ga", "Ga", "Ga", "Ga", "Ga", "Ga", "P", "P", "P", "P", "P", "P", "Ga", "Ga", "Ga", "Ga", "Ga", "Ga", "P", "P", "P", "P", "P", "P", "Ga", "Ga", "Ga", "Ga", "Ga", "Ga", "P", "P", "P", "P", "P", "P", "Ga", "Ga", "Ga", "Ga", "Ga", "Ga", "P", "P", "P", "P", "P", "P", "Ga", "Ga", "Ga", "Ga", "Ga", "In", "Ga", "P", "P", "P", "Rh", "Rh", "Rh", "In", "In", "In", "Rh", "Rh", "In", "Rh", "In", "In", "Rh", "Rh", "Rh", "Rh", "Rh", "Rh", "In", "In", "In", "In", "In", "In", "In", "In", "In", "In", "In", "In", "Rh", "Rh", "Rh", "Rh", "Rh", "Rh", "In", "In", "In", "In", "In", "In", "Rh", "Rh", "Rh", "Rh", "Rh", "Rh"], "cartesian_positions_angstrom": [[0.275, 6.076, -17.072], [-0.325, 1.62, -17.079], [-5.444, 11.834, -16.974], [-6.085, 7.437, -16.975], [-1.663, 4.139, -17.122], [1.599, 3.567, -17.129], [-2.994, 6.804, -16.915], [-8.564, 12.458, -16.924], [-10.479, 10.517, -16.992], [-1.078, 8.747, -16.992], [-4.163, 9.384, -16.887], [-7.356, 9.88, -16.889], [-1.341, 6.18, -14.932], [1.322, 1.503, -14.952], [-3.296, 4.4, -14.845], [-8.29, 14.852, -14.868], [-0.01, 3.842, -14.832], [-1.94, 1.92, -14.758], [-2.509, 9.337, -14.634], [-9.05, 9.937, -14.645], [-5.774, 9.635, -14.636], [-5.818, 7.57, -13.1], [-5.737, 11.702, -13.104], [-9.618, 11.868, -13.037], [-1.941, 7.401, -13.029], [1.946, 4.672, -12.644], [-1.946, 3.021, -12.642], [-7.662, 11.696, -11.708], [-3.899, 7.574, -11.701], [-7.707, 7.709, -11.686], [-0.156, 7.606, -11.516], [-11.402, 11.658, -11.523], [0.001, 3.85, -11.45], [-3.871, 9.579, -10.35], [-7.688, 9.692, -10.352], [-3.888, 5.721, -10.23], [-7.67, 13.546, -10.232], [-0.105, 5.748, -10.084], [0.106, 1.952, -10.085], [-5.78, 9.635, -8.951], [-9.568, 9.658, -8.911], [-1.992, 9.61, -8.91], [-1.926, 1.925, -8.824], [-2.028, 5.762, -8.774], [-9.531, 13.504, -8.776], [-5.758, 11.56, -7.552], [-5.802, 7.709, -7.553], [-1.974, 7.721, -7.483], [-9.586, 11.546, -7.483], [-1.957, 3.835, -7.45], [1.958, 3.87, -7.45], [-7.707, 7.707, -6.154], [-7.663, 11.558, -6.138], [-0.04, 7.703, -6.118], [-3.898, 7.711, -6.138], [0.041, 0.004, -6.118], [0.0, 3.853, -6.121], [-7.708, 9.634, -4.769], [-7.708, 13.488, -4.769], [-3.854, 5.781, -4.769], [-3.854, 9.634, -4.769], [0.0, 1.927, -4.769], [0.0, 5.781, -4.769], [-5.781, 5.781, -3.406], [-5.781, 9.634, -3.406], [1.927, 5.781, -3.406], [-1.927, 5.781, -3.406], [-9.634, 9.634, -3.406], [1.927, 1.927, -3.406], [-5.781, 7.708, -2.044], [-5.781, 11.561, -2.044], [-1.927, 3.854, -2.044], [-1.927, 7.708, -2.044], [-9.634, 11.561, -2.044], [1.927, 3.854, -2.044], [0.0, 7.708, -0.681], [-3.854, 7.708, -0.681], [0.0, 0.0, -0.681], [0.0, 3.854, -0.681], [-3.854, 11.561, -0.681], [-7.708, 11.561, -0.681], [-3.854, 5.781, 0.681], [-3.854, 9.634, 0.681], [0.0, 1.927, 0.681], [0.0, 5.781, 0.681], [-7.708, 9.634, 0.681], [-7.708, 13.488, 0.681], [1.927, 5.781, 2.044], [-1.927, 5.781, 2.044], [-9.634, 9.634, 2.044], [1.927, 1.927, 2.044], [-5.781, 5.781, 2.044], [-5.781, 9.634, 2.044], [-1.927, 3.854, 3.406], [-1.927, 7.708, 3.406], [-9.634, 11.561, 3.406], [1.927, 3.854, 3.406], [-5.781, 7.708, 3.406], [-5.781, 11.561, 3.406], [0.0, 0.0, 4.769], [0.0, 3.854, 4.769], [-3.854, 11.561, 4.769], [-7.708, 11.561, 4.769], [0.0, 7.708, 4.769], [-3.854, 7.708, 4.769], [0.025, 1.94, 6.096], [-0.031, 5.776, 6.174], [-7.732, 9.629, 6.092], [-7.714, 13.497, 6.08], [-3.858, 5.781, 6.158], [-3.816, 9.621, 6.195], [-9.664, 9.672, 7.431], [-5.831, 9.58, 7.45], [1.95, 1.945, 7.447], [-1.88, 1.979, 7.45], [-1.989, 5.728, 7.596], [-1.854, 9.59, 7.629], [-5.926, 11.576, 8.696], [2.049, 3.884, 8.743], [-9.637, 11.593, 8.809], [-5.842, 7.731, 8.931], [-1.665, 7.622, 8.988], [-1.901, 3.795, 8.96], [-4.059, 11.372, 10.036], [0.142, 4.212, 10.024], [-7.739, 11.563, 10.168], [0.039, 0.16, 10.179], [0.322, 6.799, 10.532], [-4.772, 8.862, 10.994], [-2.085, 7.829, 11.238], [-7.91, 9.47, 11.418], [0.263, 2.268, 11.441], [-7.656, 13.573, 11.622], [-0.335, 7.463, 12.981], [1.959, 2.46, 12.97], [-5.691, 13.292, 13.037], [1.006, 5.017, 13.112], [-2.219, 5.442, 13.12], [-5.349, 6.256, 13.165], [-6.553, 8.825, 13.232], [-3.394, 8.104, 13.253], [-4.65, 10.764, 13.278], [-0.893, 3.016, 13.329], [-11.176, 11.841, 13.42], [-7.861, 11.514, 13.424], [-0.614, 5.221, 15.469], [-3.766, 5.878, 15.49], [2.592, 4.563, 15.545], [-3.042, 10.388, 15.513], [-6.236, 11.093, 15.587], [-9.508, 11.662, 15.612], [-1.811, 7.787, 15.437], [-2.561, 3.298, 15.465], [0.72, 2.642, 15.497], [-8.176, 9.148, 15.512], [-4.992, 8.479, 15.503], [-7.585, 13.604, 15.576], [-7.877, 11.358, 17.783], [-4.652, 10.718, 17.754], [0.411, 0.425, 17.768], [-2.177, 5.555, 17.714], [0.992, 4.906, 17.733], [-5.333, 6.209, 17.729], [-5.916, 13.264, 17.795], [-6.57, 8.782, 17.755], [2.348, 2.344, 17.771], [-0.274, 7.492, 17.725], [-0.95, 2.989, 17.711], [-3.41, 8.14, 17.733], [-8.172, 9.087, 20.018], [-5.002, 8.462, 20.026], [-7.543, 13.584, 19.994], [-2.543, 3.321, 19.974], [0.708, 2.67, 19.921], [-1.857, 7.83, 20.002], [-6.259, 11.004, 19.976], [-3.067, 10.384, 19.95], [-9.466, 11.658, 19.985], [-0.632, 5.257, 19.961], [2.625, 4.606, 19.931], [-3.757, 5.902, 19.955]]}}, {"contact_face": "(110)", "contact_strains_percent": [4.2, -1.8], "area_angstrom2": 89.1, "formula": "Ga48In36P48Rh35", "electron_barrier_eV": 1.23, "hole_barrier_eV": 1.0, "interface_energy_J_per_m2": 1.01, "k_mesh": [4, 2, 1], "largest_force_eV_per_angstrom": 0.108, "relaxation_settled": true, "thickest_mixed_layer_angstrom": 0.0, "contact_atoms": 71, "contact_atoms_over_3.6_angstrom_from_the_semiconductors": 48, "structure_from_the_learned_potential": {"lattice_angstrom": [[7.707, 0.0, 0.0], [0.0, 11.561, 0.0], [-1.309, -4.484, 35.983]], "species": ["In", "In", "In", "In", "In", "In", "Rh", "Rh", "Rh", "Rh", "Rh", "Rh", "Rh", "Rh", "Rh", "In", "In", "In", "In", "In", "Rh", "In", "Rh", "P", "P", "P", "P", "P", "P", "Ga", "Ga", "Ga", "Ga", "Ga", "Ga", "P", "P", "P", "P", "P", "P", "Ga", "Ga", "Ga", "Ga", "Ga", "Ga", "P", "P", "P", "P", "P", "P", "Ga", "Ga", "Ga", "Ga", "Ga", "Ga", "P", "P", "P", "P", "P", "P", "Ga", "Ga", "Ga", "Ga", "Ga", "Ga", "P", "P", "P", "P", "P", "P", "Ga", "Ga", "Ga", "Ga", "Ga", "Ga", "P", "P", "P", "P", "P", "P", "Ga", "Ga", "Ga", "Ga", "Ga", "Ga", "P", "P", "P", "P", "P", "P", "Ga", "Ga", "Ga", "Ga", "Ga", "Ga", "P", "P", "P", "P", "P", "P", "Ga", "Ga", "Ga", "Ga", "Ga", "Ga", "Rh", "Rh", "Rh", "Rh", "In", "In", "In", "In", "In", "In", "Rh", "Rh", "Rh", "Rh", "Rh", "Rh", "Rh", "Rh", "In", "In", "In", "In", "In", "In", "In", "In", "In", "In", "In", "In", "Rh", "Rh", "Rh", "Rh", "Rh", "Rh", "In", "In", "In", "In", "In", "In", "Rh", "Rh", "Rh", "Rh", "Rh", "Rh"], "cartesian_positions_angstrom": [[5.778, 3.527, -14.61], [5.845, 9.279, -14.579], [3.208, 5.503, -14.54], [0.683, 1.537, -14.512], [3.216, 11.264, -14.493], [0.688, 7.323, -14.513], [0.652, 4.476, -14.646], [3.269, 8.318, -14.631], [3.205, 2.602, -14.573], [5.813, 6.457, -14.53], [5.797, 0.583, -14.513], [0.677, 10.241, -14.474], [7.158, 2.61, -12.403], [4.5, 10.161, -12.375], [4.349, 4.481, -12.351], [6.993, 5.278, -12.335], [4.525, 1.698, -12.338], [2.042, 9.169, -12.352], [1.883, 3.553, -12.282], [4.592, 7.465, -12.239], [7.234, 8.323, -12.16], [7.047, 11.195, -12.182], [1.779, 6.241, -11.416], [3.986, 5.679, -10.441], [7.579, 1.576, -10.381], [7.666, 6.964, -10.248], [3.934, 10.432, -10.166], [7.644, 9.172, -10.013], [3.82, 1.104, -9.979], [2.089, 5.793, -8.956], [1.771, 1.761, -8.946], [5.793, 5.977, -8.926], [5.808, 1.823, -8.857], [2.009, 9.671, -8.867], [5.725, 9.745, -8.717], [1.905, 3.811, -7.657], [5.803, 3.9, -7.654], [2.01, 7.691, -7.532], [5.722, 7.77, -7.43], [1.865, 11.528, -7.424], [5.826, 0.04, -7.339], [3.833, 0.002, -6.106], [3.858, 3.86, -6.214], [3.835, 7.704, -6.071], [0.013, -0.008, -6.036], [-0.002, 3.856, -6.194], [0.032, 7.716, -6.16], [3.854, 1.927, -4.769], [3.854, 5.781, -4.769], [3.854, 9.634, -4.769], [0.0, 1.927, -4.769], [0.0, 5.781, -4.769], [0.0, 9.634, -4.769], [5.781, 9.634, -3.406], [5.781, 1.927, -3.406], [5.781, 5.781, -3.406], [1.927, 9.634, -3.406], [1.927, 1.927, -3.406], [1.927, 5.781, -3.406], [5.781, 0.0, -2.044], [5.781, 3.854, -2.044], [5.781, 7.708, -2.044], [1.927, 0.0, -2.044], [1.927, 3.854, -2.044], [1.927, 7.708, -2.044], [0.0, 7.708, -0.681], [0.0, 0.0, -0.681], [0.0, 3.854, -0.681], [3.854, 7.708, -0.681], [3.854, 0.0, -0.681], [3.854, 3.854, -0.681], [0.0, 9.634, 0.681], [0.0, 1.927, 0.681], [0.0, 5.781, 0.681], [3.854, 9.634, 0.681], [3.854, 1.927, 0.681], [3.854, 5.781, 0.681], [1.927, 5.781, 2.044], [1.927, 9.634, 2.044], [1.927, 1.927, 2.044], [5.781, 5.781, 2.044], [5.781, 9.634, 2.044], [5.781, 1.927, 2.044], [1.927, 7.708, 3.406], [1.927, 0.0, 3.406], [1.927, 3.854, 3.406], [5.781, 7.708, 3.406], [5.781, 0.0, 3.406], [5.781, 3.854, 3.406], [3.854, 3.854, 4.769], [3.854, 7.708, 4.769], [3.854, 0.0, 4.769], [7.708, 3.854, 4.769], [7.708, 7.708, 4.769], [7.708, 0.0, 4.769], [3.84, 5.777, 6.118], [3.818, 9.63, 6.121], [3.841, 1.934, 6.165], [7.716, 5.773, 6.166], [7.745, 9.637, 6.121], [7.716, 1.928, 6.118], [5.783, 9.632, 7.38], [5.742, 5.685, 7.477], [5.814, 2.021, 7.476], [1.966, 5.789, 7.528], [1.885, 1.919, 7.526], [1.929, 9.633, 7.538], [5.872, 11.543, 8.755], [5.693, 7.72, 8.753], [2.015, 11.556, 8.928], [1.922, 3.852, 8.924], [1.841, 7.711, 8.932], [5.776, 3.852, 8.96], [4.059, 0.428, 10.162], [7.505, 7.279, 10.166], [0.037, 11.373, 10.214], [3.821, 7.901, 10.217], [0.049, 4.379, 10.296], [3.794, 3.332, 10.305], [5.788, 9.626, 10.394], [4.291, 1.85, 12.213], [7.278, 5.846, 12.218], [1.94, 3.858, 12.306], [4.612, 4.959, 12.386], [6.954, 2.757, 12.383], [1.794, 1.016, 12.409], [2.066, 6.696, 12.415], [7.164, 8.728, 12.512], [4.407, 10.537, 12.507], [7.042, 11.53, 12.5], [4.531, 7.741, 12.504], [5.786, 3.858, 14.634], [0.682, 7.668, 14.688], [3.181, 0.04, 14.679], [0.595, 1.928, 14.71], [3.264, 5.785, 14.718], [5.788, 9.635, 14.737], [3.197, 2.919, 14.594], [0.664, 4.796, 14.599], [0.668, 10.577, 14.659], [3.196, 8.69, 14.664], [5.844, 6.726, 14.681], [5.726, 0.981, 14.67], [1.938, 6.737, 16.936], [1.916, 0.978, 16.918], [7.084, 8.651, 16.938], [4.512, 4.812, 16.924], [7.06, 2.904, 16.921], [4.486, 10.605, 16.928], [7.084, 5.759, 16.938], [7.053, 0.001, 16.932], [4.515, 7.702, 16.937], [1.927, 3.86, 16.897], [4.487, 1.956, 16.907], [1.931, 9.63, 16.916], [0.645, 4.824, 19.193], [0.639, 10.591, 19.154], [5.792, 6.729, 19.201], [3.22, 2.892, 19.148], [5.764, 0.98, 19.157], [3.211, 8.661, 19.19], [5.79, 3.848, 19.159], [5.773, 9.601, 19.159], [3.221, 5.789, 19.157], [0.636, 1.933, 19.172], [3.207, 0.021, 19.147], [0.651, 7.697, 19.211]]}, "structure_relaxed_in_r2scan": {"lattice_angstrom": [[7.707, 0.0, 0.0], [0.0, 11.561, 0.0], [-1.31, -4.481, 35.949]], "species": ["In", "In", "In", "In", "In", "In", "Rh", "Rh", "Rh", "Rh", "Rh", "Rh", "Rh", "Rh", "Rh", "In", "In", "In", "In", "In", "Rh", "In", "Rh", "P", "P", "P", "P", "P", "P", "Ga", "Ga", "Ga", "Ga", "Ga", "Ga", "P", "P", "P", "P", "P", "P", "Ga", "Ga", "Ga", "Ga", "Ga", "Ga", "P", "P", "P", "P", "P", "P", "Ga", "Ga", "Ga", "Ga", "Ga", "Ga", "P", "P", "P", "P", "P", "P", "Ga", "Ga", "Ga", "Ga", "Ga", "Ga", "P", "P", "P", "P", "P", "P", "Ga", "Ga", "Ga", "Ga", "Ga", "Ga", "P", "P", "P", "P", "P", "P", "Ga", "Ga", "Ga", "Ga", "Ga", "Ga", "P", "P", "P", "P", "P", "P", "Ga", "Ga", "Ga", "Ga", "Ga", "Ga", "P", "P", "P", "P", "P", "P", "Ga", "Ga", "Ga", "Ga", "Ga", "Ga", "Rh", "Rh", "Rh", "Rh", "In", "In", "In", "In", "In", "In", "Rh", "Rh", "Rh", "Rh", "Rh", "Rh", "Rh", "Rh", "In", "In", "In", "In", "In", "In", "In", "In", "In", "In", "In", "In", "Rh", "Rh", "Rh", "Rh", "Rh", "Rh", "In", "In", "In", "In", "In", "In", "Rh", "Rh", "Rh", "Rh", "Rh", "Rh"], "cartesian_positions_angstrom": [[5.78, 3.534, -14.585], [5.842, 9.273, -14.545], [3.197, 5.519, -14.512], [0.691, 1.533, -14.48], [3.206, 11.271, -14.476], [0.694, 7.31, -14.488], [0.648, 4.466, -14.654], [3.261, 8.319, -14.648], [3.222, 2.592, -14.587], [5.81, 6.481, -14.515], [5.795, 0.576, -14.494], [0.668, 10.234, -14.504], [7.176, 2.642, -12.417], [4.464, 10.134, -12.398], [4.346, 4.468, -12.38], [7.007, 5.309, -12.329], [4.539, 1.718, -12.322], [2.03, 9.17, -12.36], [1.892, 3.552, -12.274], [4.581, 7.457, -12.201], [7.252, 8.32, -12.172], [7.036, 11.17, -12.167], [1.837, 6.252, -11.469], [3.968, 5.647, -10.424], [7.567, 1.546, -10.394], [7.714, 6.912, -10.206], [3.938, 10.434, -10.165], [7.669, 9.128, -10.005], [3.806, 1.112, -9.974], [2.076, 5.822, -8.97], [1.751, 1.775, -8.953], [5.798, 5.963, -8.965], [5.802, 1.831, -8.858], [2.024, 9.674, -8.857], [5.734, 9.732, -8.734], [1.887, 3.823, -7.667], [5.797, 3.905, -7.654], [2.015, 7.702, -7.519], [5.726, 7.757, -7.444], [1.865, 11.537, -7.431], [5.822, 0.035, -7.348], [3.83, 0.002, -6.11], [3.846, 3.858, -6.235], [3.844, 7.705, -6.078], [0.01, -0.008, -6.046], [-0.008, 3.855, -6.204], [0.03, 7.715, -6.165], [3.854, 1.927, -4.769], [3.854, 5.781, -4.769], [3.854, 9.634, -4.769], [0.0, 1.927, -4.769], [0.0, 5.781, -4.769], [0.0, 9.634, -4.769], [5.781, 9.634, -3.406], [5.781, 1.927, -3.406], [5.781, 5.781, -3.406], [1.927, 9.634, -3.406], [1.927, 1.927, -3.406], [1.927, 5.781, -3.406], [5.781, 0.0, -2.044], [5.781, 3.854, -2.044], [5.781, 7.708, -2.044], [1.927, 0.0, -2.044], [1.927, 3.854, -2.044], [1.927, 7.708, -2.044], [0.0, 7.708, -0.681], [0.0, 0.0, -0.681], [0.0, 3.854, -0.681], [3.854, 7.708, -0.681], [3.854, 0.0, -0.681], [3.854, 3.854, -0.681], [0.0, 9.634, 0.681], [0.0, 1.927, 0.681], [0.0, 5.781, 0.681], [3.854, 9.634, 0.681], [3.854, 1.927, 0.681], [3.854, 5.781, 0.681], [1.927, 5.781, 2.044], [1.927, 9.634, 2.044], [1.927, 1.927, 2.044], [5.781, 5.781, 2.044], [5.781, 9.634, 2.044], [5.781, 1.927, 2.044], [1.927, 7.708, 3.406], [1.927, 0.0, 3.406], [1.927, 3.854, 3.406], [5.781, 7.708, 3.406], [5.781, 0.0, 3.406], [5.781, 3.854, 3.406], [3.854, 3.854, 4.769], [3.854, 7.708, 4.769], [3.854, 0.0, 4.769], [7.708, 3.854, 4.769], [7.708, 7.708, 4.769], [7.708, 0.0, 4.769], [3.865, 5.783, 6.118], [3.819, 9.63, 6.118], [3.835, 1.932, 6.165], [7.727, 5.775, 6.165], [7.744, 9.638, 6.119], [7.697, 1.924, 6.118], [5.782, 9.634, 7.389], [5.766, 5.68, 7.5], [5.797, 2.026, 7.502], [1.985, 5.779, 7.522], [1.87, 1.927, 7.52], [1.929, 9.633, 7.54], [5.865, 11.544, 8.766], [5.701, 7.723, 8.764], [1.992, 11.559, 8.922], [1.928, 3.851, 8.89], [1.866, 7.708, 8.925], [5.78, 3.854, 8.992], [4.034, 0.446, 10.147], [7.531, 7.255, 10.146], [0.033, 11.322, 10.231], [3.829, 7.946, 10.232], [0.087, 4.372, 10.317], [3.766, 3.342, 10.323], [5.786, 9.631, 10.472], [4.285, 1.818, 12.245], [7.279, 5.883, 12.249], [1.932, 3.853, 12.405], [4.617, 4.991, 12.344], [6.946, 2.724, 12.346], [1.794, 0.999, 12.426], [2.062, 6.705, 12.426], [7.178, 8.71, 12.526], [4.387, 10.555, 12.522], [7.054, 11.495, 12.546], [4.514, 7.773, 12.547], [5.782, 3.858, 14.613], [0.671, 7.668, 14.731], [3.188, 0.041, 14.726], [0.594, 1.921, 14.721], [3.256, 5.792, 14.723], [5.782, 9.634, 14.743], [3.202, 2.913, 14.594], [0.651, 4.801, 14.599], [0.675, 10.562, 14.67], [3.181, 8.703, 14.666], [5.838, 6.724, 14.662], [5.728, 0.982, 14.657], [1.937, 6.735, 16.938], [1.914, 0.981, 16.923], [7.074, 8.651, 16.938], [4.51, 4.815, 16.913], [7.053, 2.909, 16.908], [4.488, 10.606, 16.941], [7.074, 5.758, 16.925], [7.048, -0.0, 16.929], [4.511, 7.706, 16.923], [1.924, 3.858, 16.883], [4.489, 1.966, 16.893], [1.931, 9.63, 16.926], [0.639, 4.828, 19.164], [0.637, 10.592, 19.142], [5.786, 6.731, 19.187], [3.22, 2.896, 19.128], [5.76, 0.989, 19.15], [3.218, 8.656, 19.179], [5.786, 3.853, 19.155], [5.768, 9.587, 19.159], [3.22, 5.8, 19.147], [0.632, 1.932, 19.157], [3.206, 0.037, 19.154], [0.645, 7.705, 19.199]]}}], "notes_on_the_results": {"notes": ["the search could add or remove atoms at the chemical potentials given, as if from a reservoir, and the interface energy includes what that gained; had the two crystals been their only source, with pure elements left over, the same cells would give 1.20 J/m², or less if those elements reacted in turn"]}, "run_times": ["structure search with the learned potential PET-MAD, 7 runs (143 to 212 atoms): 486 to 1,233 s each on 16 vCPUs (AMD EPYC, Intel Xeon).", "r²SCAN relaxation in our DFT code, 4 runs (159 to 181 atoms): 157 to 340 s each on 16 vCPUs (AMD EPYC, Intel Xeon).", "r²SCAN single point in our DFT code (170 atoms): 795 s on 16 vCPUs (AMD EPYC).", "r²SCAN single point in our DFT code, 2 runs (159 to 181 atoms): 121 to 308 s each on 60 vCPUs (AMD EPYC, Intel Xeon).", "r²SCAN single point in our DFT code (167 atoms): 216 s on 16 vCPUs (AMD EPYC)."]}